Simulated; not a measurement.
{"formula": "CaMnF6", "space_group": "C2/m", "property": "effective masses", "method": {"name": "r²SCAN+U without spin–orbit coupling or phonons, as the bare bands' conductivity masses, averaged over each edge's carriers at 300 K", "program": "The DFT code and BoltzTraP2 26.3.1"}, "notes": ["A carrier's mass is the harmonic mean over directions.", "The distance to the next band is the least at one k-point, among the states within 0.1 eV of the edge.", "The masses are averaged over magnetic domains.", "The moments are held in their order, which a real crystal may have lost at 300 K. Another order, even of nearly the same energy, can halve or double a heavy mass.", "These masses can depend strongly on the U, and with the same U two codes differed by a quarter in one of our tests. Real carriers in such a crystal may hop as small polarons, which are left out.", "The remaining notes are on the crystal's structure and ground state.", "In our tests on five chlorides and bromides, the gap in r²SCAN with a U was up to 1.5 eV too narrow. We have tested no fluoride, whose gap may be several eV too narrow.", "r²SCAN+U can choose the wrong magnetic order, or give one to a crystal that really has none."], "caution": "Some of these results are doubtful; see the notes after them.", "structure": {"cell": {"a": 9.417, "b": 5.731, "c": 5.469, "beta": 124.72}, "sites": [["Ca", "2a", 0, 0, 0], ["Mn", "2d", 0, 0.5, 0.5], ["F", "4i", 0.2798, 0, 0.3948], ["F", "8j", 0.0558, 0.2771, 0.7746]], "relaxed_in": "r²SCAN+U (U = 1.7 eV on Mn)", "starting_structure": "a calculated one from the Alexandria database"}, "values": {"electron_mass_mₑ": 5.7, "electron_masses_by_direction_mₑ": {"along b": 4.5, "along c": 5.0, "normal to the bc plane": 10}, "electron_density_of_states_mass_mₑ": 12, "effective_density_of_conduction_states_at_300_K_per_cm3": 1.1e+21, "distance_to_the_next_conduction_band_of_its_spin_eV": 0.0, "hole_mass_mₑ": 10, "hole_masses_by_direction_mₑ": {"at 10° from the normal to the bc plane": 6.3, "along b": 14, "at 10° from c": 16}, "hole_density_of_states_mass_mₑ": 9.5, "effective_density_of_valence_states_at_300_K_per_cm3": 7.3e+20, "distance_to_the_next_valence_band_of_its_spin_eV": 0.02}, "ground_state": {"method": "r²SCAN+U", "program": "dft", "energy_above_hull_meV_per_atom": 6, "magnetic_order": "antiferromagnetic", "kind_of_order_is_decided_in_this_method": false}, "notes_on_the_results": {"notes": ["The magnetic cell is twice as large as the crystal's primitive cell. That folds the bands, so the next band can be the same one, brought from another wavevector.", "The remaining notes are on the crystal's structure and ground state.", "The crystal's relaxation moved far from the starting structure.", "The crystal lies 6 meV per atom above another structure of this formula, one from the Materials Project in space group R-3.", "The magnetic order is undecided, since the lowest states are too close to rank with confidence.", "The gap depends on the order: in r²SCAN+U and on the same k-points, another state, with a net moment of 3.0 μB per formula unit, has a gap that is 0.08 eV narrower."], "on_the_method": {"known_error": "We have no test on magnets or on bands as narrow as its electrons' and holes', whose masses depend strongly on the functional and the U, and whose real carriers often hop as small polarons."}}, "run_times": {"this_property": ["r²SCAN+U single point with band energies, 5 runs (16 atoms, 192 k-points, spin-polarised): from 19 s (bands at 61 k-points) to 2.3 min (bands at 320 k-points) on 16 vCPUs, summing to 4.5 min.", "BoltzTraP2, band interpolation and Boltzmann transport (16 atoms, 20 bands, 448 irreducible k-points): 16 s on 4 vCPUs (AMD EPYC).", "Together these used 73 vCPU-minutes."]}}